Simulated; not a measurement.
{"formula": "Ca2InBi6", "space_group": "C2/m", "property": "plasma frequency and Fermi velocity", "method": {"name": "r²SCAN+rVV10", "program": "The DFT code and BoltzTraP2 26.3.1", "known_error": "In our tests on 28 metals, its plasma frequencies missed the measured ones by 13% in the median and were mostly too high, most of all in the magnets Fe and FeSn, at 1.7 and 2.6 times the measured."}, "notes": ["BoltzTraP2 interpolated the bands from 4591 irreducible k-points. The sums over the Fermi surface are at 300 K, without spin–orbit coupling. The plasma frequency is Drude's, unscreened. All electrons are taken to have one mean free path λ, which isn't calculated. Correlations that make electrons heavier are left out."], "values": {"plasma_frequency_eV": 3.83, "rms_fermi_velocity_1e5_m_per_s": 6.39, "resistivity_times_mean_free_path_1e-16_ohm_m2": 23.0, "lowest_plasma_frequency_eV": 2.64, "highest_plasma_frequency_eV": 4.32, "resistivity_times_mean_free_path_along_best_axis_1e-16_ohm_m2": 18.1, "resistivity_times_mean_free_path_along_worst_axis_1e-16_ohm_m2": 43.3}, "structure": {"cell": {"a": 17.112, "b": 4.355, "c": 8.744, "beta": 121.41}, "sites": [["Ca", "4i", 0.4352, 0, 0.652], ["In", "2a", 0, 0, 0], ["Bi", "4i", 0.0965, 0, 0.6641], ["Bi", "4i", 0.2082, 0, 0.3172], ["Bi", "4i", 0.351, 0, 0.9935]], "relaxed_in": "r²SCAN+rVV10", "starting_structure": "a calculated one from the Alexandria database"}, "ground_state": {"method": "r²SCAN+rVV10", "program": "dft", "energy_above_hull_meV_per_atom": 121, "magnetic_order": "none"}, "notes_on_the_results": {"notes": ["The plasma frequency is 4.32 eV normal to the ab plane, 4.29 along b and 2.64 along a, with a root mean square of 3.83. On their own k-mesh, these sums have 0.42 states per eV and atom at the Fermi level.", "The resistivity times λ is 18.1 × 10⁻¹⁶ Ω m² normal to the ab plane, 19.2 along b and 43.3 along a, with a harmonic mean of 23.0."]}, "run_times": {"this_property": ["r²SCAN+rVV10 single point with band energies, 10 runs (9 atoms, 200 k-points): from 10 s (bands at 85 k-points) to 85 s (bands at 2,296 k-points) on 16 vCPUs (AMD EPYC), summing to 5.0 min.", "BoltzTraP2, band interpolation and Boltzmann transport, 4 runs (9 atoms, 5 bands): from 4 s (85 irreducible k-points) to 12 s (1,566 irreducible k-points) on 4 vCPUs (AMD EPYC), summing to 27 s.", "BoltzTraP2, band interpolation and Boltzmann transport (9 atoms, 5 bands, 4,591 irreducible k-points): 51 s on 32 vCPUs (Intel Xeon).", "Together these used 1.8 vCPU-hours."]}}